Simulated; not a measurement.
{"formula": "NaZr2VF11", "space_group": "C2/m", "property": "dielectric response", "method": {"name": "r²SCAN+U (U = 1 eV on V) finite displacements for the vibrations and the Born charges, by forces and Berry phases, and HSE06 perturbation theory for the electronic permittivity, at 0 K, in its magnetic order", "program": "dft", "known_error": "In our tests of this method on magnetic insulators in which HSE06 gave a value, most of them with a U, the electronic permittivity was typically 5% from the measured one (12 crystals, whose mean errors reached 10%), and the static one typically 7% (15, many measured at room temperature, whose mean errors reached 21%)."}, "notes": ["Perturbation theory here doesn't take r²SCAN with spin, so the electronic permittivity is HSE06's, on the same structure.", "The indices and the reflectance, at normal incidence, hold well below the gap and above the vibrations, and the polarisability is by Clausius and Mossotti's relation. A single permittivity is a mean over directions, and the single index and the reflectance follow from the mean electronic permittivity. The principal indices are listed lowest first, and the birefringence is their spread.", "Tensors have x along a and y in the plane of a and b, and a Born tensor is that of the atom at its site's listed position, with a row for each direction of the field. An element's sites are numbered in the structure's order.", "The listed frequencies are harmonic, at Γ and transverse, with each degenerate set given once, and a negative one is imaginary. Stability away from Γ wasn't calculated.", "The remaining notes are on the crystal's structure and ground state.", "In our tests on five chlorides and bromides, the gap in r²SCAN with a U was up to 1.5 eV too narrow. We have tested no fluoride, whose gap may be several eV too narrow.", "r²SCAN+U can choose the wrong magnetic order, or give one to a crystal that really has none."], "caution": "Some of these results are doubtful; see the notes after them.", "values": {"static_permittivity": null, "electronic_permittivity": 2.2, "ionic_permittivity": null, "refractive_index": 1.48, "principal_refractive_indices": [1.478, 1.482, 1.491], "birefringence": 0.013, "reflectance_below_the_gap": 0.038, "electronic_polarisability_Å3_per_formula_unit": 14.9, "static_permittivity_tensor": null, "electronic_permittivity_tensor": [[2.22, 0, 0.02], [0, 2.2, 0], [0.02, 0, 2.19]], "born_charges_e": [{"site": "Na", "mean": 1.18, "tensor": [[1.21, 0, 0.05], [0, 1.25, 0], [0.07, 0, 1.09]]}, {"site": "Zr", "mean": 4.7, "tensor": [[4.68, 0, -0.19], [0, 4.44, 0], [-0.13, 0, 4.96]]}, {"site": "V", "mean": 2.17, "tensor": [[2.14, 0, -0.04], [0, 2.31, 0], [0, 0, 2.05]]}, {"site": "F1", "mean": -1.26, "tensor": [[-1.02, 0, 1.0], [0, -0.61, 0], [0.85, 0, -2.14]]}, {"site": "F2", "mean": -1.17, "tensor": [[-0.8, 0, 0.47], [0, -0.92, 0], [0.57, 0, -1.8]]}, {"site": "F3", "mean": -1.16, "tensor": [[-2.01, 0, -0.65], [0, -0.58, 0], [-0.65, 0, -0.9]]}, {"site": "F4", "mean": -1.12, "tensor": [[-1.73, 0, -0.51], [0, -0.65, 0], [-0.57, 0, -0.97]]}, {"site": "F5", "mean": -1.14, "tensor": [[-0.66, -0.29, 0.19], [-0.25, -1.88, 0.55], [0.16, 0.45, -0.89]]}], "infrared_active_frequencies_cm-1": [-51, 49, 102, 116, 122, 147, 158, 205, 210, 220, 230, 235, 251, 304, 306, 327, 348, 401, 403, 454, 470, 511, 550, 624], "permittivity_that_each_adds": null, "other_optical_frequencies_cm-1": [24, 87, 87, 129, 135, 170, 182, 215, 237, 251, 265, 329, 389, 470, 484, 517, 579, 600], "highest_polar_longitudinal_frequency_cm-1": 677}, "structure": {"cell": {"a": 9.19, "b": 6.764, "c": 7.808, "beta": 116.34}, "sites": [["Na", "2a", 0, 0, 0], ["Zr", "4i", 0.4966, 0, 0.7662], ["V", "2c", 0, 0, 0.5], ["F", "2d", 0, 0.5, 0.5], ["F", "4g", 0, 0.329, 0], ["F", "4i", 0.2511, 0, 0.6479], ["F", "4i", 0.2658, 0, 0.1068], ["F", "8j", 0.0125, 0.2064, 0.3077]], "relaxed_in": "r²SCAN+U (U = 1 eV on V)", "starting_structure": "a calculated one from the Materials Project"}, "ground_state": {"method": "r²SCAN+U", "program": "dft", "energy_above_hull_meV_per_atom": 0, "magnetic_order": "antiferromagnetic"}, "notes_on_the_results": {"notes": ["The static permittivity is too unsure to count as a result. A vibration at Γ is imaginary, at 51i cm⁻¹, so in r²SCAN+U the crystal would distort, unless zero-point motion or heat holds it. The ions' response holds only at a minimum. Moving the atoms along the vibration at 51i cm⁻¹ would lower the space group to Cm. From the electrons and the real vibrations alone, the static permittivity would be 5.97 along b, and from 4.46 to 10.6 in the plane of a and c, with a mean of 6.99. That leaves out a polar vibration that came out imaginary or at zero, so a real crystal's value may be far higher for a field along that vibration's dipole.", "The lowest optical vibration's kinetic energy is 87% Na, and the highest one's 96% F.", "The structure's symmetry forbids piezoelectricity.", "For comparison, the crystal was relaxed again and calculated wholly in PBEsol, with a U of 2.4 eV on V. Its volume there is 0.1% smaller. Its gap on the k-mesh is then 2.23 eV. That gives a mean electronic permittivity of 2.47 and no firm static one, with the lowest vibration at 41i cm⁻¹. That relaxation, and any run in PBEsol with phonons or Berry phases, count in this record's times, but not in its values."]}, "run_times": {"this_property": ["r²SCAN+U finite-difference Γ-point phonons with their ground state (30 atoms, 36 k-points, spin-polarised): 22 min on 16 vCPUs (Intel Xeon).", "r²SCAN+U single point with Berry-phase polarisation, 28 runs (30 atoms, 100 k-points, spin-polarised): 38 s to 3.5 min each on 16 vCPUs, summing to 47 min.", "HSE06 single point (30 atoms, 15 k-points, spin-polarised): 2.0 min on 16 vCPUs (Intel Xeon).", "HSE06 DFPT permittivity and Born charges with their ground state (30 atoms, 15 k-points, further k-points of its own for the field's response, spin-polarised): 15 min on 32 vCPUs (Intel Xeon).", "PBEsol+U single point (30 atoms, 30 k-points, spin-polarised): 31 s on 4 vCPUs (AMD EPYC).", "PBEsol+U single point (30 atoms, 100 k-points, spin-polarised): 26 s on 16 vCPUs (AMD EPYC).", "PBEsol+U relaxation (30 atoms, 30 k-points, spin-polarised, 5 steps): 23 s on 16 vCPUs (AMD EPYC).", "PBEsol+U single point with band energies, 2 runs (30 atoms, 100 k-points, spin-polarised): 41 s (bands at 64 k-points) and 53 s (bands at 61 k-points) on 16 vCPUs (AMD EPYC).", "PBEsol+U DFPT Γ-point phonons, permittivity and Born charges with their ground state (30 atoms, 36 k-points, further k-points of its own for the field's response, spin-polarised): 6.4 min on 16 vCPUs (Intel Xeon).", "Together these used 30 vCPU-hours."]}}